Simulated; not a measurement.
{"formula": "C16H17NO3S", "space_group": "P-1", "property": "spin–orbit splittings at the band edges", "method": {"name": "r²SCAN with spin–orbit coupling", "program": "dft", "known_error": "In our tests on 11 semiconductors with no atom heavier than tellurium, r²SCAN's split-off energies were typically 5% under the measured ones (in Carrier and Wei, arXiv:cond-mat/0403409), while its gaps are usually too narrow, and its spin splittings have had only one test against measurement (Sakano et al., arXiv:1205.3005)."}, "notes": ["The bands, and so the gap, were made self-consistent with spin–orbit coupling, with no atom moved.", "The crystal has an inversion, which with time reversal keeps every level twofold, so no band's spins are split.", "Coordinates of k are in the reciprocal axes of the conventional cell.", "The remaining notes are on the crystal's structure and ground state.", "In a crystal of molecules, the gap in r²SCAN+rVV10 was typically 35 to 45% narrower than by G₀W₀ in our tests."], "values": {"r²SCAN_gap_without_the_coupling_eV": 3.13, "r²SCAN_gap_with_the_coupling_eV": 3.13, "valence_top_at": "zone-boundary point k = (0, 0.5, 0.5)", "conduction_bottom_at": "near k = (0.18, 0.54, 0.43)", "valence_spin_splitting_meV": 0, "valence_spin_splitting_coefficient_α_eV_Å": 0, "conduction_spin_splitting_meV": 0, "conduction_spin_splitting_coefficient_α_eV_Å": 0}, "structure": {"cell": {"a": 7.903, "b": 9.672, "c": 10.047, "alpha": 73.88, "beta": 82.89, "gamma": 74.82}, "sites": [["C", "2i", 0.0056, 0.0587, 0.287], ["C", "2i", 0.0453, 0.3184, 0.9027], ["C", "2i", 0.0487, 0.1887, 0.8674], ["C", "2i", 0.0736, 0.8362, 0.6364], ["C", "2i", 0.0782, 0.4411, 0.8014], ["C", "2i", 0.0872, 0.1792, 0.7303], ["C", "2i", 0.103, 0.042, 0.6898], ["C", "2i", 0.1131, 0.4336, 0.6642], ["C", "2i", 0.1191, 0.3034, 0.6291], ["C", "2i", 0.1768, 0.0467, 0.2121], ["C", "2i", 0.226, 0.8724, 0.5711], ["C", "2i", 0.358, 0.8071, 0.4783], ["C", "2i", 0.3683, 0.5242, 0.303], ["C", "2i", 0.4131, 0.7507, 0.9245], ["C", "2i", 0.4408, 0.6353, 0.3423], ["C", "2i", 0.4785, 0.1345, 0.1065], ["H", "2i", 0.0238, 0.7457, 0.6277], ["H", "2i", 0.0181, 0.3229, 1.0099], ["H", "2i", 0.0248, 0.0935, 0.9468], ["H", "2i", 0.0753, 0.5422, 0.8293], ["H", "2i", 0.138, 0.5283, 0.5837], ["H", "2i", 0.1495, 0.2973, 0.5224], ["H", "2i", 0.2454, 0.5765, 0.2516], ["H", "2i", 0.3039, 0.7797, 0.9974], ["H", "2i", 0.3442, 0.0454, 0.5739], ["H", "2i", 0.3465, 0.4353, 0.3929], ["H", "2i", 0.3597, 0.7463, 0.831], ["H", "2i", 0.4606, 0.7255, 0.253], ["H", "2i", 0.4631, 0.4738, 0.231], ["H", "2i", 0.4284, 0.1289, 0.0122], ["H", "2i", 0.4455, 0.9761, 0.8444], ["H", "2i", 0.4354, 0.415, 0.6076], ["H", "2i", 0.4914, 0.6404, 0.972], ["O", "2i", 0.2424, 0.9541, 0.1476], ["O", "2i", 0.3149, 0.6997, 0.4403], ["O", "2i", 0.4937, 0.8476, 0.4371], ["N", "2i", 0.2405, -0.0033, 0.605], ["S", "2i", 0.2895, 0.1814, 0.2221]], "relaxed_in": "r²SCAN+rVV10", "starting_structure": "a measured one from the Crystallography Open Database"}, "ground_state": {"method": "r²SCAN+rVV10", "program": "dft", "energy_above_hull_meV_per_atom": 164, "magnetic_order": "none"}, "notes_on_the_results": {"notes": ["Without the coupling, neither edge is a threefold level that lies clear of the other bands, so no split-off energy is given.", "The remaining notes are on the crystal's structure and ground state.", "Its volume ends 9% smaller than in the measured structure from which it began. The calculation leaves out thermal and zero-point expansion."]}, "run_times": {"this_property": ["r²SCAN single point, 2 runs (76 atoms): 10 s (12 k-points) and 43 s (64 k-points) on 16 vCPUs (Intel Xeon).", "r²SCAN single point with band energies, 3 runs (76 atoms, 12 k-points): from 31 s (bands at 37 k-points) to 38 s (bands at 15 k-points) on 16 vCPUs (Intel Xeon), summing to 1.8 min.", "r²SCAN+SOC single point with band energies (76 atoms, 12 k-points, with a search for the band edges over many further k-points): 56 s on 16 vCPUs (Intel Xeon).", "Together these used 57 vCPU-minutes."]}}